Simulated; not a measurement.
{"formula": "LaCr3(BO3)4", "space_group": "R32", "property": "piezoelectric response", "method": {"name": "r²SCAN+U (U = 1 eV on Cr), from the Berry phases and stresses of strained cells, the Born charges and the vibrations at Γ, at 0 K, with those charges from Berry phases, and with the electronic permittivity in HSE06, in its magnetic order", "program": "dft", "known_error": "In our tests of r²SCAN on three crystals like wurtzite, d₃₃ was 2 to 20% from the measured one, and a soft crystal's coefficients, or those whose electrons' and atoms' parts largely cancel, can be much further off; none of those tests was on a magnet."}, "notes": ["Perturbation theory here doesn't take r²SCAN with spin, so the electronic permittivity, on which k² and g rest in part, is HSE06's. In our tests HSE06's electronic permittivity was 5% below the measured one in MnO, and 7 to 25% below PBEsol+U's in four oxides.", "The coefficients are the independent ones of one domain, in Voigt's notation, with x along a and y in the plane of a and b. e is for a held strain, and d for a free crystal. Both change sign in the inverted crystal.", "The remaining notes are on the crystal's structure and ground state.", "In our tests on oxides, the gap in r²SCAN with a U missed measured ones by 0.5 eV on average, and was about as often too wide as too narrow.", "r²SCAN+U can choose the wrong magnetic order, or give one to a crystal that really has none."], "caution": "The crystal's structure or ground state is in some doubt; see the notes after the results.", "structure": {"cell": {"a": 9.561, "c": 7.587}, "sites": [["La", "3a", 0, 0, 0], ["Cr", "9d", 0.5567, 0, 0], ["B", "3b", 0, 0, 0.5], ["B", "9e", 0.4405, 0, 0.5], ["O", "9e", 0.586, 0, 0.5], ["O", "9e", 0.8552, 0, 0.5], ["O", "18f", 0.0308, 0.2197, 0.1887]], "relaxed_in": "r²SCAN+U (U = 1 eV on Cr)", "starting_structure": "a calculated one from the Alexandria database"}, "values": {"largest_longitudinal_e_C_per_m2": 0.77, "largest_longitudinal_d_pC_per_N": 7.1, "largest_shear_d_pC_per_N": 17.0, "size_of_hydrostatic_d_pC_per_N": 0.0, "largest_longitudinal_g_mV_m_per_N": 66.0, "largest_thickness_coupling_k2_percent": 1.8, "largest_shear_thickness_coupling_k2_percent": 9.0, "largest_clamped_film_e31f_C_per_m2": 1.34, "largest_harvesting_figure_GPa": 19.0, "e_C_per_m2": {"e11": 0.77, "e14": -0.36}, "d_pC_per_N": {"d11": 7.1, "d14": -13.7}, "elastic_constants_GPa": {"C11": 362, "C12": 176, "C13": 119, "C33": 209, "C44": 68.0, "C14": 40.0}}, "ground_state": {"method": "r²SCAN+U", "program": "dft", "energy_above_hull_meV_per_atom": 8, "magnetic_order": "ferromagnetic", "kind_of_order_is_decided_in_this_method": false}, "notes_on_the_results": {"notes": ["The longitudinal e is largest in size along a, at +0.77 C/m². Of that, −0.29 comes from the electrons with the atoms held, and +1.06 from the atoms' shifts, to which the vibration at 93 cm⁻¹ (58% La, 25% O and 14% Cr, by kinetic energy) gives +0.75.", "A plate's most nearly longitudinal thickness vibration has a coupling k² of up to 1.8%, with the plate's normal along a. Along it, the static permittivity with the cell held is 10.4, and the stiffness against stretching is 362 GPa. A shear thickness vibration's k² is up to 9.0%, with the normal along (x, y, z) = (0.00, −0.93, 0.37). Its motion is along (x, y, z) = (1.00, 0.00, 0.00), with an e of 0.79 C/m² in size and a stiffness at zero field of 61.8 GPa. The static permittivity along that normal is 11.6.", "In a film that its substrate holds in the plane, the transverse coefficient e₃₁,f, which is the charge on its faces for a stretch in the plane, is up to 1.34 C/m² in size, with the film's normal along a. With that normal, e₃₁,f is −1.34 C/m² for a stretch along (x, y, z) = (0.00, 0.92, 0.38), against −0.07 for one across that. Of the −1.34, +0.41 comes from the electrons with the atoms held, and −1.75 from the atoms' shifts, to which the vibration at 93 cm⁻¹ (58% La, 25% O and 14% Cr, by kinetic energy) gives −1.30. The harvesting figure e₃₁,f²/ε is up to 19.0 GPa, with the normal along a, where the film's relative permittivity is 10.6.", "In size, the largest longitudinal d is 7.1 pC/N, along a. The largest voltage coefficient g of a plate with electrodes on its faces, which is d over the free crystal's permittivity, both along its normal, is 66.0 mV m/N, along a. The largest shear coefficient of any cut is 17.0 pC/N in size, with the field along (x, y, z) = (0.00, −0.93, 0.37), and the shear in a plane that contains the field. The crystal isn't polar, so an equal pressure on all sides gives no polarisation.", "For comparison, the crystal was relaxed again and calculated wholly in PBEsol, with a U of 2.8 eV on Cr. Its volume there is 0.7% smaller. Its gap on the k-mesh is then 2.59 eV. That gives a largest longitudinal e of 0.82 C/m² and d of 9.7 pC/N. That relaxation, and any run in PBEsol with phonons or Berry phases, count in this record's times, but not in its values.", "The remaining notes are on the crystal's structure and ground state.", "The magnetic order is undecided, since the lowest states are too close to rank with confidence.", "The gap depends on the order: in r²SCAN+U and on the same k-points, another state, with a net moment of 3.0 μB per formula unit, has a gap that is 0.26 eV wider."]}, "run_times": {"this_property": ["r²SCAN+U finite-difference Γ-point phonons with their ground state (20 atoms, 54 k-points, spin-polarised): 2.6 min on 16 vCPUs (AMD EPYC).", "r²SCAN+U single point with Berry-phase polarisation, 14 runs (20 atoms, 4×4×4 k-mesh, spin-polarised): 18 to 41 s each on 4 vCPUs (AMD EPYC), summing to 7.9 min.", "r²SCAN+U single point with Berry-phase polarisation, 16 runs (20 atoms, 4×4×4 k-mesh, spin-polarised): 14 to 18 s each on 16 vCPUs (AMD EPYC), summing to 4.3 min.", "HSE06 single point (20 atoms, 3×3×3 k-mesh, spin-polarised): 33 s on 16 vCPUs (AMD EPYC).", "HSE06 DFPT permittivity and Born charges with their ground state (20 atoms, 3×3×3 k-mesh, further k-points of its own for the field's response, spin-polarised): 1.7 min on 32 vCPUs (AMD EPYC).", "PBEsol+U single point (20 atoms, 54 k-points, spin-polarised): 23 s on 4 vCPUs (Intel Xeon Platinum 8488C).", "PBEsol+U single point (20 atoms, 6×6×6 k-mesh, spin-polarised): 3 s on one H100 GPU.", "PBEsol+U relaxation (20 atoms, 54 k-points, spin-polarised, 6 steps): 4 s on one H100 GPU.", "PBEsol+U single point with band energies, 2 runs (20 atoms, 6×6×6 k-mesh, spin-polarised): 32 s (bands at 63 k-points) and 49 s (bands at 9 k-points) on 4 vCPUs.", "PBEsol+U DFPT Γ-point phonons, permittivity and Born charges with their ground state (20 atoms, 100 k-points, further k-points of its own for the field's response, spin-polarised): 96 s on 16 vCPUs (AMD EPYC).", "PBEsol+U single point with Berry-phase polarisation, 5 runs (20 atoms, 4×4×4 k-mesh, spin-polarised): 15 to 24 s each on 4 vCPUs (AMD EPYC), summing to 1.8 min.", "Together these used 4.1 vCPU-hours and 7 s of an H100."]}}